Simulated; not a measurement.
{"formula": "CoPdPt3", "space_group": "C2/m", "property": "electric field gradients and quadrupole couplings", "method": {"name": "r²SCAN", "program": "our DFT code", "known_error": "These runs use our DFT code's usual PAW data, as the ground state did."}, "notes": ["The gradients are for atoms at rest. Vzz is the tensor's principal value of largest size. A coupling is the size of eQVzz/h, for the isotope's tabulated quadrupole moment Q (Stone, IAEA, INDC(NDS)-0833, 2021). A site's number counts its element's sites in the structure's order.", "Spin–orbit coupling is left out, which can move the gradients at and beside Pt. In our tests it moved some heavy elements' by next to nothing, and Bi's in Bi₂Se₃ by over half.", "The gradients are those of the magnetic state, whose order, uneven filling of the orbitals or slight distortion can give a site a gradient or an asymmetry that the structure's symmetry forbids. Where it makes a site's atoms differ, the largest is given. An NQR line leaves out the hyperfine field of that order, which would split it.", "The remaining notes are on the crystal's structure and ground state.", "r²SCAN puts the magnetic metals Cr, Fe and Co too low in energy beside many of their compounds, so one that has been made can seem unstable, most of all where that element is among its competing phases.", "r²SCAN can give a metal moments that are too large, or that the real one lacks, and can choose the wrong order."], "caution": "Some of these results are doubtful; see the notes after them.", "values": {"sites": {"Co": {"Vzz_1e21_V_per_m2": 4.48, "asymmetry": 0.1, "isotope": "59Co", "quadrupole_coupling_size_MHz": 45.5, "highest_NQR_line_MHz": 9.73}, "Pd": {"Vzz_1e21_V_per_m2": -2.05, "asymmetry": 0.77, "isotope": "105Pd", "quadrupole_coupling_size_MHz": 32.7, "highest_NQR_line_MHz": 8.99}, "Pt1": {"Vzz_1e21_V_per_m2": 2.36, "asymmetry": 0.59, "Vzz_axis": "at 38° to its shortest bond (to Pt)"}, "Pt2": {"Vzz_1e21_V_per_m2": -1.46, "asymmetry": 0.91, "Vzz_axis": "at 39° to its shortest bond (to Pd)"}, "Pt3": {"Vzz_1e21_V_per_m2": -2.61, "asymmetry": 0.56, "Vzz_axis": "towards a neighbouring Pt"}}}, "structure": {"cell": {"a": 19.565, "b": 2.738, "c": 5.508, "beta": 98.59}, "sites": [["Co", "4i", 0.0987, 0, 0.0492], ["Pd", "4i", 0.3034, 0, 0.6546], ["Pt", "4i", 0.1002, 0, 0.5569], ["Pt", "4i", 0.3014, 0, 0.144], ["Pt", "4i", 0.4982, 0, 0.758]], "relaxed_in": "r²SCAN", "starting_structure": "a calculated one from the Alexandria database"}, "ground_state": {"method": "r²SCAN", "program": "our DFT code", "energy_above_hull_meV_per_atom": 33, "magnetic_order": "antiferromagnetic", "kind_of_order_is_decided_in_this_method": false}, "notes_on_the_results": {"notes": ["At Pt1, a coarser mesh of k-points changes the gradient by 9%.", "At Pt2, a coarser mesh of k-points changes the gradient by 12%.", "At Pt3, a coarser mesh of k-points changes the gradient by 6%.", "By Löwdin's projections in our DFT code, Pt1's d orbitals hold 8.98 electrons, and dxy + dx²−y² − (dxz + dyz)/2 − dz² is +0.01, with z along the axis of Vzz; Pt2's d orbitals hold 8.97 electrons, and dxy + dx²−y² − (dxz + dyz)/2 − dz² is +0.08, with z along the axis of Vzz; Pt3's d orbitals hold 9.00 electrons, and dxy + dx²−y² − (dxz + dyz)/2 − dz² is +0.02, with z along the axis of Vzz. These counts move charge from anions to cations, so they compare only between sites with like neighbours, and to about 0.03 electron. A positive imbalance makes Vzz more positive, but uneven p orbitals, which aren't counted, often outweigh it.", "The gradient at Pd, Pt1, Pt2 and Pt3 is what is left of large parts that cancel. In our repeats of gradients over 0.3 × 10²¹ V/m² that passed our other checks, our DFT code's and VASP's sizes differed by over a quarter at 3 of 36 sites of Pd.", "At Co and Pd, a coarser mesh of k-points may change the gradient by up to a quarter, or by 0.04 × 10²¹ V/m² where it is small.", "We haven't compared a gradient at Pt1, Pt2 and Pt3 with measurement, so the known error doesn't cover it.", "Where the asymmetry is near 1, Vzz's sign and axis say little.", "The remaining notes are on the crystal's structure and ground state.", "The magnetic order is undecided, since the lowest states are too close to rank with confidence."]}, "run_times": {"this_property": ["Our DFT code, r²SCAN single point with electric field gradients (20 atoms, 750 k-points, spin-polarised): 5.4 min on 16 vCPUs (Intel Xeon).", "Our DFT code, r²SCAN single point with electric field gradients on a coarser k-mesh as a check (20 atoms, 400 k-points, spin-polarised): 7.7 min on 16 vCPUs (Intel Xeon).", "Our DFT code, r²SCAN single point (20 atoms, 400 k-points, spin-polarised): 3.8 min on 16 vCPUs (AMD EPYC).", "Together these used 4.5 vCPU-hours."]}}